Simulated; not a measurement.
{"formula": "Sr3PbTe4", "space_group": "Pmmm", "property": "Bader charges", "method": {"name": "r²SCAN+rVV10, with Bader's analysis of the density", "program": "our DFT code", "known_error": "In our tests on over 100 crystals, our DFT code's and VASP's mean charges of an element differed by 0.01 e in the median, and by about 0.3 e at most, in perchlorates, where our DFT code's match a calculation with all the electrons."}, "notes": ["Sites are numbered by element in the order of the structure's list, and are given only where an element's atoms differ by 0.05 e or more.", "A Bader charge is not an oxidation state: in a salt it's usually smaller, and in an alloy it also counts how the atoms share the space.", "Our own script averages the atoms' charges, and gives any maximum of the density on a bond between two like atoms of a non-metal or metalloid to those atoms.", "The values leave out spin–orbit coupling.", "The remaining notes are on the crystal's structure and ground state.", "Without spin–orbit coupling, the gap in r²SCAN+rVV10 of a compound of Pb, Bi or Po can be far wider than the real one, as it is in PbTe and Bi₂Te₃.", "With spin–orbit coupling a gap in r²SCAN+rVV10 is usually too narrow, so it needn't be nearer the real one than the gap without."], "structure": {"cell": {"a": 4.687, "b": 6.623, "c": 9.388}, "sites": [["Sr", "1a", 0, 0, 0], ["Sr", "2t", 0.5, 0.5, 0.2515], ["Pb", "1c", 0, 0, 0.5], ["Te", "1e", 0, 0.5, 0], ["Te", "1g", 0, 0.5, 0.5], ["Te", "2s", 0.5, 0, 0.2538]], "relaxed_in": "r²SCAN+rVV10", "starting_structure": "a guess, made by putting other elements into another crystal's structure, and relaxing or resizing it with learned potentials"}, "values": {"mean_charges_e": {"Sr": 1.48, "Pb": 0.82, "Te": -1.32}, "charges_of_unlike_sites_e": {"Te1": -1.48, "Te2": -1.25, "Te3": -1.26}, "mean_basin_volumes_Å3": {"Sr": 20.6, "Pb": 28.2, "Te": 50.4}}, "ground_state": {"method": "r²SCAN+rVV10", "program": "our DFT code", "energy_above_hull_meV_per_atom": 12, "magnetic_order": "none"}, "run_times": {"this_property": ["Our DFT code, r²SCAN+rVV10 single point with Bader charges (8 atoms, 120 k-points): 44 s on 4 vCPUs (Intel Xeon)."]}}